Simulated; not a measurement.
{"formula": "Sr3GeO", "space_group": "Pnma", "property": "point defect", "of": {"defect": "Ge vacancy"}, "method": {"name": "HSE06 supercell at one k-point, with the atoms held where r²SCAN+rVV10 left them after a search in PBEsol, and corrected for its size", "program": "VASP 6.6.1, with our DFT code for the band gap and the permittivities, and pydefect 0.10.1 for the correction", "known_error": "Seven anion vacancies' levels were 0.5 eV from measured ones on average."}, "notes": ["Charges from +4 to +2 were calculated, in a supercell of 60 atoms whose images lie 10.1 Å apart. There, at one mean-value k-point, away from Γ, VASP relaxed five defect structures with PBEsol, and then, with r²SCAN+rVV10, the best at each charge that the defect held. A relaxation stops, often at its first step in the second functional, once it is predicted to gain under 4 meV more in the first or 8 meV in the second, and that gain is counted. One that runs out of steps may have up to 50 meV left. The size correction (after Kumagai and Oba) uses a static permittivity of 25 to 28 by axis.", "VASP then ran HSE06 on one of the defect's structures and on the perfect cell, with the atoms held. Those are the states that were stable in r²SCAN or might become so, and the hybrid hasn't tested any other charge. The valence-band top is the perfect cell's highest level, moved by r²SCAN's step from its k-point to the true top, and the gap of 0.7 eV is HSE06's by our DFT code.", "A shallow level's depth isn't the hybrid's own, since the model takes its mass and permittivity from the study in r²SCAN."], "caution": "Some of these results are doubtful; see the notes after them.", "structure": {"cell": {"a": 7.109, "b": 10.06, "c": 7.109}, "sites": [["Sr", "4c", 0.0073, 0.25, 0.0575], ["Sr", "8d", 0.2234, 0.0298, 0.7231], ["Ge", "4c", 0.4804, 0.25, -0.0045], ["O", "4a", 0, 0, 0]], "relaxed_in": "r²SCAN+rVV10", "starting_structure": "a measured one from the Crystallography Open Database"}, "values": {"host_band_gap_eV": 0.73, "stable_charges": [2, 1, 0], "further_charges_may_be_stable": true, "transition_levels": [{"charges": "+2/+1", "above_valence_band_eV": 0.71, "below_conduction_band_eV": 0.02, "kind": "shallow donor"}, {"charges": "+1/0", "above_valence_band_eV": 0.73, "below_conduction_band_eV": 0.0, "kind": "shallow donor"}]}, "ground_state": {"method": "r²SCAN+rVV10", "program": "our DFT code", "energy_above_hull_meV_per_atom": 0, "magnetic_order": "none"}, "notes_on_the_results": {"notes": ["As the Fermi level rises through the gap, the defect's charge goes from +2 to +1, then 0. (+2/+1) is shallow: no supercell had that charge, and a hydrogen-like model with a calculated band mass of 0.23 free-electron masses binds it by roughly 0.019 eV. (+1/0) is shallow: no supercell had that charge, and a hydrogen-like model with a calculated band mass of 0.23 free-electron masses binds it by under 0.01 eV. No negative state was found to be stable in the gap.", "Counting from the valence-band top, the study from r²SCAN+rVV10's energies, in the same gap, has (+2/+1) shallow, about 0.019 eV from the conduction-band bottom by a hydrogen-like model; (+1/0) shallow, under 0.01 eV from the conduction-band bottom by a hydrogen-like model.", "At a charge of +2, its 9 nearest Sr (at first 3.18 to 3.77 Å away) move about 0.1 Å outwards.", "No run was made at a charge of +1 and 0, so a deeper state there isn't ruled out. No run was made at a negative charge, since the search stops where PBEsol shows no level of the defect's own for more electrons, so such a state isn't ruled out.", "The remaining notes are on the crystal's structure and ground state.", "At its size, the gap in r²SCAN+rVV10 is typically 20 to 40% too narrow, by our tests, and can be under half the real one."]}, "run_times": {"this_property": ["Our DFT code, r²SCAN single point, 2 runs (20 atoms): 15 s (24 k-points) and 24 s (72 k-points) on 4 vCPUs (AMD EPYC).", "Our DFT code, r²SCAN single point with band energies (20 atoms, 54 k-points, bands at 74 k-points): 22 s on 16 vCPUs (AMD EPYC).", "Our DFT code, r²SCAN single point with band energies, 2 runs (20 atoms): 18 s (32 k-points, bands at 4 k-points) and 21 s (54 k-points, bands at 5 k-points) on 4 vCPUs (AMD EPYC).", "Our DFT code, HSE06 single point (20 atoms, 32 k-points): 92 s on 32 vCPUs (AMD EPYC).", "Our DFT code, r²SCAN DFPT Γ-point phonons, permittivity and Born charges with their ground state (20 atoms, 72 k-points): 42 min on 16 vCPUs (AMD EPYC).", "Our DFT code, r²SCAN DFPT permittivity and Born charges with their ground state (20 atoms, 294 k-points, further k-points of its own for the field's response): 8.3 min on 16 vCPUs (AMD EPYC).", "pydefect, finite-size charge corrections, 8 runs: 1 to 3 s each on 4 vCPUs, summing to 17 s.", "Its runs, timed or not, include those on the perfect crystal, and the semilocal search for the defect's structures."]}}